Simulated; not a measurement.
{"series": "A film of polar (Pca2₁) Hf₀.₅Zr₀.₅O₂ (111), 10 cation planes thick, at the polar bulk's lattice, between two like electrodes", "what_changes": "both electrodes", "about": "These values are gathered from the members' own records, and the series may have further members that aren't given here. A pair of members is compared in the methods that have both. The methods disagree on it if two put it in opposite orders, each by more than any stated margin, and it's otherwise too close to tell if one is within that margin. Signs are counted likewise. A percentage is null where the mean size is within the margin. Agreement between methods doesn't show that they're right.", "quantities": [{"quantity": "the electron barrier at the top electrode, with the polarisation pointing towards it, with HSE06's band edges, in eV", "methods_and_checks": ["Each is a shorted, periodic stack at 0 K, relaxed in r²SCAN+rVV10 in VASP from one domain, with interfaces that the learned potential PET-MAD proposed. The other methods are single points on that structure. The electrodes are strained onto the film, by amounts and in cells that can differ between members. An alloy is one ordered arrangement. A stack with an electrode of pure Fe, Co or Ni has collinear spin, and any other has no spin, even if it's magnetic. A barrier is the distance from the Fermi level to the film's band edge, extrapolated to its outermost cations along the straight line of the electrostatic potential at its middle's atoms, whose slope is the field. In a polar (001) fluorite that line is fitted with a tail from each face, which falls to 31% a plane, so its field is the one that the middle would have without the faces' distortions. The values with HSE06's edges are r²SCAN+rVV10's, moved by HSE06's shift of the edge in the film's bulk, so for one bulk their changes are r²SCAN+rVV10's own. These ideal interfaces miss our marks against measured ones, which are rough, oxidised and full of defects. Our 52 barriers with HSE06's edges are a mean of 0.6 eV (28%) off, counting three that we couldn't calculate as wholly wrong, and their changes between electrodes 0.47 eV (94%), with 71% of signs right. In GaN the Fermi level always came out too near the valence band, by up to 1.2 eV. In our own tests, HSE06 in the whole stack differed from its edges alone by a mean of 0.15 eV, and by up to 0.7 (25%). An electrode twice as thick moved two stacks' barriers by up to 0.07 eV (3%), and Quantum ESPRESSO matched VASP's PBEsol barriers to a mean of 0.01 eV (under 1%). Faces of nearly the same energy can have very different barriers, and the search can miss a lower one. Between HfO₂, Hf₀.₅Zr₀.₅O₂ and ZrO₂ on one electrode, beyond the usual shift between those films, 30% of the barriers differed by over 0.25 eV (14% of their mean), and the worst by 2.5 eV, which can reverse the change on switching. So such a difference may come from the face that was found, and not from the film or electrode."], "members": [{"member": "Ir(111)", "note": "Its cell has 45 Å², with an electrode strained by up to 2%.", "HSE06's edges on r²SCAN+rVV10's line-up": 2.73}, {"member": "Pt(111)", "note": "Its cell has 45 Å², with an electrode strained by up to 3%. It has doubts on a distorted electrode.", "HSE06's edges on r²SCAN+rVV10's line-up": 2.82}, {"member": "Rh(111)", "note": "Its cell has 45 Å², with an electrode strained by up to 3%.", "HSE06's edges on r²SCAN+rVV10's line-up": 2.6}, {"member": "Ru(0001)", "note": "Its cell has 45 Å², with an electrode strained by up to 3%.", "HSE06's edges on r²SCAN+rVV10's line-up": 2.48}]}, {"quantity": "the electron barrier at the top electrode, with the polarisation pointing towards it, in eV", "methods_and_checks": ["Each is a shorted, periodic stack at 0 K, relaxed in r²SCAN+rVV10 in VASP from one domain, with interfaces that the learned potential PET-MAD proposed. The other methods are single points on that structure. The electrodes are strained onto the film, by amounts and in cells that can differ between members. An alloy is one ordered arrangement. A stack with an electrode of pure Fe, Co or Ni has collinear spin, and any other has no spin, even if it's magnetic. A barrier is the distance from the Fermi level to the film's band edge, extrapolated to its outermost cations along the straight line of the electrostatic potential at its middle's atoms, whose slope is the field. In a polar (001) fluorite that line is fitted with a tail from each face, which falls to 31% a plane, so its field is the one that the middle would have without the faces' distortions. These ideal interfaces miss our marks against measured ones, which are rough, oxidised and full of defects. Our 52 barriers with HSE06's edges are a mean of 0.6 eV (28%) off, counting three that we couldn't calculate as wholly wrong, and their changes between electrodes 0.47 eV (94%), with 71% of signs right. In GaN the Fermi level always came out too near the valence band, by up to 1.2 eV. In our own tests, HSE06 in the whole stack differed from its edges alone by a mean of 0.15 eV, and by up to 0.7 (25%). An electrode twice as thick moved two stacks' barriers by up to 0.07 eV (3%), and Quantum ESPRESSO matched VASP's PBEsol barriers to a mean of 0.01 eV (under 1%). Faces of nearly the same energy can have very different barriers, and the search can miss a lower one. Between HfO₂, Hf₀.₅Zr₀.₅O₂ and ZrO₂ on one electrode, beyond the usual shift between those films, 30% of the barriers differed by over 0.25 eV (14% of their mean), and the worst by 2.5 eV, which can reverse the change on switching. So such a difference may come from the face that was found, and not from the film or electrode."], "members": [{"member": "Ir(111)", "note": "Its cell has 45 Å², with an electrode strained by up to 2%.", "r²SCAN+rVV10": 2.31, "PBEsol": 1.99, "LDA": 1.92, "RPBE": 2.06, "TASK": 2.73}, {"member": "Pt(111)", "note": "Its cell has 45 Å², with an electrode strained by up to 3%. It has doubts on a distorted electrode.", "r²SCAN+rVV10": 2.4, "PBEsol": 2.1, "LDA": 2.05, "RPBE": 2.16, "TASK": 2.85}, {"member": "Rh(111)", "note": "Its cell has 45 Å², with an electrode strained by up to 3%.", "r²SCAN+rVV10": 2.18, "PBEsol": 1.89, "LDA": 1.84, "RPBE": 1.96, "TASK": 2.58}, {"member": "Ru(0001)", "note": "Its cell has 45 Å², with an electrode strained by up to 3%.", "r²SCAN+rVV10": 2.06, "PBEsol": 1.75, "LDA": 1.72, "RPBE": 1.84, "TASK": 2.44}], "agreement": {"margin": 0.05, "all methods": {"on_each_member's_sign": {"agree": 4, "disagree": 0}, "on_each_pair's_order": {"agree": 6, "disagree": 0}}, "PBEsol against r²SCAN+rVV10": {"on_each_member's_sign": {"agree": 4, "disagree": 0}, "on_each_pair's_order": {"agree": 6, "disagree": 0}, "mean_difference": -0.305, "mean_absolute_difference_as_percent_of_the_mean_size": 13.6, "mean_absolute_difference_in_changes_between_members_as_percent_of_their_mean_size": 8.7}, "LDA against r²SCAN+rVV10": {"on_each_member's_sign": {"agree": 4, "disagree": 0}, "on_each_pair's_order": {"agree": 6, "disagree": 0}, "mean_difference": -0.355, "mean_absolute_difference_as_percent_of_the_mean_size": 15.9, "mean_absolute_difference_in_changes_between_members_as_percent_of_their_mean_size": 13.9}, "RPBE against r²SCAN+rVV10": {"on_each_member's_sign": {"agree": 4, "disagree": 0}, "on_each_pair's_order": {"agree": 6, "disagree": 0}, "mean_difference": -0.232, "mean_absolute_difference_as_percent_of_the_mean_size": 10.4, "mean_absolute_difference_in_changes_between_members_as_percent_of_their_mean_size": 9.6}, "TASK against r²SCAN+rVV10": {"on_each_member's_sign": {"agree": 4, "disagree": 0}, "on_each_pair's_order": {"agree": 6, "disagree": 0}, "mean_difference": 0.412, "mean_absolute_difference_as_percent_of_the_mean_size": 18.4, "mean_absolute_difference_in_changes_between_members_as_percent_of_their_mean_size": 20.0}}}, {"quantity": "the electron barrier at the top electrode, with the polarisation pointing away from it, with HSE06's band edges, in eV", "methods_and_checks": ["Each is a shorted, periodic stack at 0 K, relaxed in r²SCAN+rVV10 in VASP from one domain, with interfaces that the learned potential PET-MAD proposed. The other methods are single points on that structure. The electrodes are strained onto the film, by amounts and in cells that can differ between members. An alloy is one ordered arrangement. A stack with an electrode of pure Fe, Co or Ni has collinear spin, and any other has no spin, even if it's magnetic. A barrier is the distance from the Fermi level to the film's band edge, extrapolated to its outermost cations along the straight line of the electrostatic potential at its middle's atoms, whose slope is the field. In a polar (001) fluorite that line is fitted with a tail from each face, which falls to 31% a plane, so its field is the one that the middle would have without the faces' distortions. The values with HSE06's edges are r²SCAN+rVV10's, moved by HSE06's shift of the edge in the film's bulk, so for one bulk their changes are r²SCAN+rVV10's own. These ideal interfaces miss our marks against measured ones, which are rough, oxidised and full of defects. Our 52 barriers with HSE06's edges are a mean of 0.6 eV (28%) off, counting three that we couldn't calculate as wholly wrong, and their changes between electrodes 0.47 eV (94%), with 71% of signs right. In GaN the Fermi level always came out too near the valence band, by up to 1.2 eV. In our own tests, HSE06 in the whole stack differed from its edges alone by a mean of 0.15 eV, and by up to 0.7 (25%). An electrode twice as thick moved two stacks' barriers by up to 0.07 eV (3%), and Quantum ESPRESSO matched VASP's PBEsol barriers to a mean of 0.01 eV (under 1%). Faces of nearly the same energy can have very different barriers, and the search can miss a lower one. Between HfO₂, Hf₀.₅Zr₀.₅O₂ and ZrO₂ on one electrode, beyond the usual shift between those films, 30% of the barriers differed by over 0.25 eV (14% of their mean), and the worst by 2.5 eV, which can reverse the change on switching. So such a difference may come from the face that was found, and not from the film or electrode."], "members": [{"member": "Ir(111)", "note": "Its cell has 45 Å², with an electrode strained by up to 2%.", "HSE06's edges on r²SCAN+rVV10's line-up": 2.58}, {"member": "Pt(111)", "note": "Its cell has 45 Å², with an electrode strained by up to 3%. It has doubts on a distorted electrode.", "HSE06's edges on r²SCAN+rVV10's line-up": 2.85}, {"member": "Rh(111)", "note": "Its cell has 45 Å², with an electrode strained by up to 3%.", "HSE06's edges on r²SCAN+rVV10's line-up": 2.5}, {"member": "Ru(0001)", "note": "Its cell has 45 Å², with an electrode strained by up to 3%.", "HSE06's edges on r²SCAN+rVV10's line-up": 2.25}]}, {"quantity": "the electron barrier at the top electrode, with the polarisation pointing away from it, in eV", "methods_and_checks": ["Each is a shorted, periodic stack at 0 K, relaxed in r²SCAN+rVV10 in VASP from one domain, with interfaces that the learned potential PET-MAD proposed. The other methods are single points on that structure. The electrodes are strained onto the film, by amounts and in cells that can differ between members. An alloy is one ordered arrangement. A stack with an electrode of pure Fe, Co or Ni has collinear spin, and any other has no spin, even if it's magnetic. A barrier is the distance from the Fermi level to the film's band edge, extrapolated to its outermost cations along the straight line of the electrostatic potential at its middle's atoms, whose slope is the field. In a polar (001) fluorite that line is fitted with a tail from each face, which falls to 31% a plane, so its field is the one that the middle would have without the faces' distortions. These ideal interfaces miss our marks against measured ones, which are rough, oxidised and full of defects. Our 52 barriers with HSE06's edges are a mean of 0.6 eV (28%) off, counting three that we couldn't calculate as wholly wrong, and their changes between electrodes 0.47 eV (94%), with 71% of signs right. In GaN the Fermi level always came out too near the valence band, by up to 1.2 eV. In our own tests, HSE06 in the whole stack differed from its edges alone by a mean of 0.15 eV, and by up to 0.7 (25%). An electrode twice as thick moved two stacks' barriers by up to 0.07 eV (3%), and Quantum ESPRESSO matched VASP's PBEsol barriers to a mean of 0.01 eV (under 1%). Faces of nearly the same energy can have very different barriers, and the search can miss a lower one. Between HfO₂, Hf₀.₅Zr₀.₅O₂ and ZrO₂ on one electrode, beyond the usual shift between those films, 30% of the barriers differed by over 0.25 eV (14% of their mean), and the worst by 2.5 eV, which can reverse the change on switching. So such a difference may come from the face that was found, and not from the film or electrode."], "members": [{"member": "Ir(111)", "note": "Its cell has 45 Å², with an electrode strained by up to 2%.", "r²SCAN+rVV10": 2.16, "PBEsol": 1.86, "LDA": 1.8, "RPBE": 1.92, "TASK": 2.58}, {"member": "Pt(111)", "note": "Its cell has 45 Å², with an electrode strained by up to 3%. It has doubts on a distorted electrode.", "r²SCAN+rVV10": 2.43, "PBEsol": 2.12, "LDA": 2.08, "RPBE": 2.19, "TASK": 2.9}, {"member": "Rh(111)", "note": "Its cell has 45 Å², with an electrode strained by up to 3%.", "r²SCAN+rVV10": 2.07, "PBEsol": 1.8, "LDA": 1.76, "RPBE": 1.87, "TASK": 2.47}, {"member": "Ru(0001)", "note": "Its cell has 45 Å², with an electrode strained by up to 3%.", "r²SCAN+rVV10": 1.82, "PBEsol": 1.54, "LDA": 1.52, "RPBE": 1.63, "TASK": 2.19}], "agreement": {"margin": 0.05, "all methods": {"on_each_member's_sign": {"agree": 4, "disagree": 0}, "on_each_pair's_order": {"agree": 5, "disagree": 0, "too_close_to_tell": 1}}, "PBEsol against r²SCAN+rVV10": {"on_each_member's_sign": {"agree": 4, "disagree": 0}, "on_each_pair's_order": {"agree": 6, "disagree": 0}, "mean_difference": -0.29, "mean_absolute_difference_as_percent_of_the_mean_size": 13.7, "mean_absolute_difference_in_changes_between_members_as_percent_of_their_mean_size": 7.3}, "LDA against r²SCAN+rVV10": {"on_each_member's_sign": {"agree": 4, "disagree": 0}, "on_each_pair's_order": {"agree": 5, "disagree": 0, "too_close_to_tell": 1}, "mean_difference": -0.33, "mean_absolute_difference_as_percent_of_the_mean_size": 15.6, "mean_absolute_difference_in_changes_between_members_as_percent_of_their_mean_size": 11.5}, "RPBE against r²SCAN+rVV10": {"on_each_member's_sign": {"agree": 4, "disagree": 0}, "on_each_pair's_order": {"agree": 5, "disagree": 0, "too_close_to_tell": 1}, "mean_difference": -0.218, "mean_absolute_difference_as_percent_of_the_mean_size": 10.3, "mean_absolute_difference_in_changes_between_members_as_percent_of_their_mean_size": 9.9}, "TASK against r²SCAN+rVV10": {"on_each_member's_sign": {"agree": 4, "disagree": 0}, "on_each_pair's_order": {"agree": 6, "disagree": 0}, "mean_difference": 0.415, "mean_absolute_difference_as_percent_of_the_mean_size": 19.6, "mean_absolute_difference_in_changes_between_members_as_percent_of_their_mean_size": 16.7}}}, {"quantity": "the upward polarisation in the film's middle, as a share of the bulk's at the same strain, after relaxing from the upward state", "methods_and_checks": ["Each is a shorted, periodic stack at 0 K, relaxed in r²SCAN+rVV10 in VASP from one domain, with interfaces that the learned potential PET-MAD proposed. The other methods are single points on that structure. The electrodes are strained onto the film, by amounts and in cells that can differ between members. An alloy is one ordered arrangement. A stack with an electrode of pure Fe, Co or Ni has collinear spin, and any other has no spin, even if it's magnetic. The barriers' changes on switching also miss our mark. Eight are a mean of 0.7 eV (130%) from measured ones, which is worse than guessing no change. SrRuO₃'s screening length on BaTiO₃ is 2.1 and 3.4 times two measured ones. An electrode twice as thick moved two stacks' changes by 0.05 eV (14 and 10%). Faces of nearly the same energy can have very different barriers, and the search can miss a lower one. Between HfO₂, Hf₀.₅Zr₀.₅O₂ and ZrO₂ on one electrode, beyond the usual shift between those films, 30% of the barriers differed by over 0.25 eV (14% of their mean), and the worst by 2.5 eV, which can reverse the change on switching. So such a difference may come from the face that was found, and not from the film or electrode."], "members": [{"member": "Ir(111)", "note": "Its cell has 45 Å², with an electrode strained by up to 2%.", "r²SCAN+rVV10": 1.03}, {"member": "Pt(111)", "note": "Its cell has 45 Å², with an electrode strained by up to 3%. It has doubts on a distorted electrode.", "r²SCAN+rVV10": 1.0}, {"member": "Rh(111)", "note": "Its cell has 45 Å², with an electrode strained by up to 3%.", "r²SCAN+rVV10": 1.03}, {"member": "Ru(0001)", "note": "Its cell has 45 Å², with an electrode strained by up to 3%.", "r²SCAN+rVV10": 1.05}]}, {"quantity": "the top electrode's electron barrier with the polarisation pointing away from it, less that with it pointing towards it, in eV", "methods_and_checks": ["Each is a shorted, periodic stack at 0 K, relaxed in r²SCAN+rVV10 in VASP from one domain, with interfaces that the learned potential PET-MAD proposed. The other methods are single points on that structure. The electrodes are strained onto the film, by amounts and in cells that can differ between members. An alloy is one ordered arrangement. A stack with an electrode of pure Fe, Co or Ni has collinear spin, and any other has no spin, even if it's magnetic. A barrier is the distance from the Fermi level to the film's band edge, extrapolated to its outermost cations along the straight line of the electrostatic potential at its middle's atoms, whose slope is the field. In a polar (001) fluorite that line is fitted with a tail from each face, which falls to 31% a plane, so its field is the one that the middle would have without the faces' distortions. A cubic electrode on a perovskite starts from one registry in both polarities, and otherwise each polarity has its own lowest interfaces. A change in their bonding can outweigh the imperfect screening, and reverse the sign. The barriers' changes on switching also miss our mark. Eight are a mean of 0.7 eV (130%) from measured ones, which is worse than guessing no change. SrRuO₃'s screening length on BaTiO₃ is 2.1 and 3.4 times two measured ones. An electrode twice as thick moved two stacks' changes by 0.05 eV (14 and 10%). Faces of nearly the same energy can have very different barriers, and the search can miss a lower one. Between HfO₂, Hf₀.₅Zr₀.₅O₂ and ZrO₂ on one electrode, beyond the usual shift between those films, 30% of the barriers differed by over 0.25 eV (14% of their mean), and the worst by 2.5 eV, which can reverse the change on switching. So such a difference may come from the face that was found, and not from the film or electrode."], "members": [{"member": "Ir(111)", "note": "Its cell has 45 Å², with an electrode strained by up to 2%.", "r²SCAN+rVV10": -0.15, "PBEsol": -0.13, "LDA": -0.13, "RPBE": -0.14, "TASK": -0.15}, {"member": "Pt(111)", "note": "Its cell has 45 Å², with an electrode strained by up to 3%. It has doubts on a distorted electrode.", "r²SCAN+rVV10": 0.03, "PBEsol": 0.02, "LDA": 0.03, "RPBE": 0.02, "TASK": 0.05}, {"member": "Rh(111)", "note": "Its cell has 45 Å², with an electrode strained by up to 3%.", "r²SCAN+rVV10": -0.11, "PBEsol": -0.09, "LDA": -0.09, "RPBE": -0.09, "TASK": -0.11}, {"member": "Ru(0001)", "note": "Its cell has 45 Å², with an electrode strained by up to 3%.", "r²SCAN+rVV10": -0.24, "PBEsol": -0.2, "LDA": -0.21, "RPBE": -0.21, "TASK": -0.25}], "agreement": {"margin": 0.05, "all methods": {"on_each_member's_sign": {"agree": 3, "disagree": 0, "too_close_to_tell": 1}, "on_each_pair's_order": {"agree": 5, "disagree": 0, "too_close_to_tell": 1}}, "PBEsol against r²SCAN+rVV10": {"on_each_member's_sign": {"agree": 3, "disagree": 0, "too_close_to_tell": 1}, "on_each_pair's_order": {"agree": 5, "disagree": 0, "too_close_to_tell": 1}, "mean_difference": 0.0175, "mean_absolute_difference_as_percent_of_the_mean_size": 17.0, "mean_absolute_difference_in_changes_between_members_as_percent_of_their_mean_size": 17.6}, "LDA against r²SCAN+rVV10": {"on_each_member's_sign": {"agree": 3, "disagree": 0, "too_close_to_tell": 1}, "on_each_pair's_order": {"agree": 5, "disagree": 0, "too_close_to_tell": 1}, "mean_difference": 0.0175, "mean_absolute_difference_as_percent_of_the_mean_size": 13.2, "mean_absolute_difference_in_changes_between_members_as_percent_of_their_mean_size": 10.6}, "RPBE against r²SCAN+rVV10": {"on_each_member's_sign": {"agree": 3, "disagree": 0, "too_close_to_tell": 1}, "on_each_pair's_order": {"agree": 5, "disagree": 0, "too_close_to_tell": 1}, "mean_difference": 0.0125, "mean_absolute_difference_as_percent_of_the_mean_size": 13.2, "mean_absolute_difference_in_changes_between_members_as_percent_of_their_mean_size": 15.3}, "TASK against r²SCAN+rVV10": {"on_each_member's_sign": {"agree": 3, "disagree": 0, "too_close_to_tell": 1}, "on_each_pair's_order": {"agree": 5, "disagree": 0, "too_close_to_tell": 1}, "mean_difference": 0.0025, "mean_absolute_difference_as_percent_of_the_mean_size": 5.7, "mean_absolute_difference_in_changes_between_members_as_percent_of_their_mean_size": 10.6}}}, {"quantity": "the top electrode's effective screening length, in Å", "methods_and_checks": ["Each is a shorted, periodic stack at 0 K, relaxed in r²SCAN+rVV10 in VASP from one domain, with interfaces that the learned potential PET-MAD proposed. The other methods are single points on that structure. The electrodes are strained onto the film, by amounts and in cells that can differ between members. An alloy is one ordered arrangement. A stack with an electrode of pure Fe, Co or Ni has collinear spin, and any other has no spin, even if it's magnetic. A barrier is the distance from the Fermi level to the film's band edge, extrapolated to its outermost cations along the straight line of the electrostatic potential at its middle's atoms, whose slope is the field. In a polar (001) fluorite that line is fitted with a tail from each face, which falls to 31% a plane, so its field is the one that the middle would have without the faces' distortions. The effective screening length is ε₀ times the barrier's change on switching, over the displacement field's. A cubic electrode on a perovskite starts from one registry in both polarities, and otherwise each polarity has its own lowest interfaces. A change in their bonding can outweigh the imperfect screening, and reverse the sign. The barriers' changes on switching also miss our mark. Eight are a mean of 0.7 eV (130%) from measured ones, which is worse than guessing no change. SrRuO₃'s screening length on BaTiO₃ is 2.1 and 3.4 times two measured ones. An electrode twice as thick moved two stacks' changes by 0.05 eV (14 and 10%). Faces of nearly the same energy can have very different barriers, and the search can miss a lower one. Between HfO₂, Hf₀.₅Zr₀.₅O₂ and ZrO₂ on one electrode, beyond the usual shift between those films, 30% of the barriers differed by over 0.25 eV (14% of their mean), and the worst by 2.5 eV, which can reverse the change on switching. So such a difference may come from the face that was found, and not from the film or electrode."], "members": [{"member": "Ir(111)", "note": "Its cell has 45 Å², with an electrode strained by up to 2%.", "r²SCAN+rVV10": -0.02}, {"member": "Pt(111)", "note": "Its cell has 45 Å², with an electrode strained by up to 3%. It has doubts on a distorted electrode.", "r²SCAN+rVV10": 0.004}, {"member": "Rh(111)", "note": "Its cell has 45 Å², with an electrode strained by up to 3%.", "r²SCAN+rVV10": -0.014}, {"member": "Ru(0001)", "note": "Its cell has 45 Å², with an electrode strained by up to 3%.", "r²SCAN+rVV10": -0.031}]}, {"quantity": "the field along the polarisation, in MV/cm", "methods_and_checks": ["Each is a shorted, periodic stack at 0 K, relaxed in r²SCAN+rVV10 in VASP from one domain, with interfaces that the learned potential PET-MAD proposed. The other methods are single points on that structure. The electrodes are strained onto the film, by amounts and in cells that can differ between members. An alloy is one ordered arrangement. A stack with an electrode of pure Fe, Co or Ni has collinear spin, and any other has no spin, even if it's magnetic. A barrier is the distance from the Fermi level to the film's band edge, extrapolated to its outermost cations along the straight line of the electrostatic potential at its middle's atoms, whose slope is the field. In a polar (001) fluorite that line is fitted with a tail from each face, which falls to 31% a plane, so its field is the one that the middle would have without the faces' distortions. A cubic electrode on a perovskite starts from one registry in both polarities, and otherwise each polarity has its own lowest interfaces. A change in their bonding can outweigh the imperfect screening, and reverse the sign. The barriers' changes on switching also miss our mark. Eight are a mean of 0.7 eV (130%) from measured ones, which is worse than guessing no change. SrRuO₃'s screening length on BaTiO₃ is 2.1 and 3.4 times two measured ones. An electrode twice as thick moved two stacks' changes by 0.05 eV (14 and 10%). Faces of nearly the same energy can have very different barriers, and the search can miss a lower one. Between HfO₂, Hf₀.₅Zr₀.₅O₂ and ZrO₂ on one electrode, beyond the usual shift between those films, 30% of the barriers differed by over 0.25 eV (14% of their mean), and the worst by 2.5 eV, which can reverse the change on switching. So such a difference may come from the face that was found, and not from the film or electrode."], "members": [{"member": "Ir(111)", "note": "Its cell has 45 Å², with an electrode strained by up to 2%.", "r²SCAN+rVV10": 0.56, "PBEsol": 0.49, "LDA": 0.48, "RPBE": 0.53, "TASK": 0.58}, {"member": "Pt(111)", "note": "Its cell has 45 Å², with an electrode strained by up to 3%. It has doubts on a distorted electrode.", "r²SCAN+rVV10": -0.11, "PBEsol": -0.09, "LDA": -0.12, "RPBE": -0.09, "TASK": -0.18}, {"member": "Rh(111)", "note": "Its cell has 45 Å², with an electrode strained by up to 3%.", "r²SCAN+rVV10": 0.4, "PBEsol": 0.34, "LDA": 0.32, "RPBE": 0.34, "TASK": 0.41}, {"member": "Ru(0001)", "note": "Its cell has 45 Å², with an electrode strained by up to 3%.", "r²SCAN+rVV10": 0.89, "PBEsol": 0.77, "LDA": 0.78, "RPBE": 0.79, "TASK": 0.95}], "agreement": {"margin": 0.3, "all methods": {"on_each_member's_sign": {"agree": 3, "disagree": 0, "too_close_to_tell": 1}, "on_each_pair's_order": {"agree": 4, "disagree": 0, "too_close_to_tell": 2}}, "PBEsol against r²SCAN+rVV10": {"on_each_member's_sign": {"agree": 3, "disagree": 0, "too_close_to_tell": 1}, "on_each_pair's_order": {"agree": 4, "disagree": 0, "too_close_to_tell": 2}, "mean_difference": -0.0575, "mean_absolute_difference_as_percent_of_the_mean_size": 13.8, "mean_absolute_difference_in_changes_between_members_as_percent_of_their_mean_size": 13.6}, "LDA against r²SCAN+rVV10": {"on_each_member's_sign": {"agree": 3, "disagree": 0, "too_close_to_tell": 1}, "on_each_pair's_order": {"agree": 4, "disagree": 0, "too_close_to_tell": 2}, "mean_difference": -0.07, "mean_absolute_difference_as_percent_of_the_mean_size": 14.3, "mean_absolute_difference_in_changes_between_members_as_percent_of_their_mean_size": 9.5}, "RPBE against r²SCAN+rVV10": {"on_each_member's_sign": {"agree": 3, "disagree": 0, "too_close_to_tell": 1}, "on_each_pair's_order": {"agree": 4, "disagree": 0, "too_close_to_tell": 2}, "mean_difference": -0.0425, "mean_absolute_difference_as_percent_of_the_mean_size": 10.7, "mean_absolute_difference_in_changes_between_members_as_percent_of_their_mean_size": 12.3}, "TASK against r²SCAN+rVV10": {"on_each_member's_sign": {"agree": 3, "disagree": 0, "too_close_to_tell": 1}, "on_each_pair's_order": {"agree": 5, "disagree": 0, "too_close_to_tell": 1}, "mean_difference": 0.005, "mean_absolute_difference_as_percent_of_the_mean_size": 8.2, "mean_absolute_difference_in_changes_between_members_as_percent_of_their_mean_size": 12.7}}}]}